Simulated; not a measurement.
{"formula": "LuGa3", "space_group": "Pm-3m", "property": "phonon-limited electrical resistivity", "method": {"name": "Harmonic phonons and their coupling to the electrons by linear response in r²SCAN, without spin–orbit coupling, and then the Boltzmann equation, whose result our own script scales to the converged plasma energy", "program": "dft", "known_error": "In our tests it gave 0.35 to 1.6 times the measured resistivities of 37 compounds, and typically 0.85 times."}, "notes": ["The mesh of phonons stands for a supercell 12 Å wide. The electrons' smearing of 0.4 eV, with which the phonons were calculated, can hide a weak charge-density wave. For the sums over the Fermi surface, the phonons and their coupling were interpolated onto a much denser mesh.", "The wire is a square one along an edge of the cubic cell, whose walls scatter every electron diffusely. Wires in other directions may differ: in our two tests on cubic metals, they gave up to 7% more in NiAl, and about twice as much in ReO₃.", "In our tests on 20 superconductors, λ in r²SCAN was typically 1.5 times the value inferred from experiment."], "caution": "Some of these results are doubtful; see the notes after them.", "values": {"resistivity_300K_microohm_cm": 13, "resistivity_rise_300K_percent_per_K": 0.35, "resistivity_77K_microohm_cm": 2.3, "resistivity_of_8nm_wire_along_best_of_three_axes_300K_microohm_cm": 24, "current_weighted_mean_free_path_300K_nm": 7.9, "drude_lifetime_300K_fs": 6.9, "electronic_thermal_conductivity_by_wiedemann_franz_300K_W_per_m_K": 58, "plasma_energy_eV": 7.5, "root_mean_square_fermi_speed_1e6_m_per_s": 0.96, "states_of_both_spins_at_fermi_level_per_eV_per_atom": 0.43, "electron_phonon_coupling_lambda": 0.62, "transport_electron_phonon_coupling": 0.63, "phonon_energy_below_which_half_of_the_transport_coupling_lies_meV": 13, "phonon_energy_below_which_half_of_the_resistivity_at_77K_lies_meV": 12}, "measured": ["Measured: electron–phonon coupling constant 0.55 (cubic AuCu3-type, single crystal, by McMillan's formula, specific heat with McMillan inversion).", "Measured: resistivity 11.2 μΩ cm (AuCu3 type, single crystal, 300 K, four-probe dc)."], "structure": {"cell": {"a": 4.163}, "sites": [["Lu", "1a", 0, 0, 0], ["Ga", "3c", 0, 0.5, 0.5]], "relaxed_in": "r²SCAN", "starting_structure": "a measured one from the Crystallography Open Database"}, "ground_state": {"method": "r²SCAN", "program": "dft", "energy_above_hull_meV_per_atom": 0, "magnetic_order": "none"}, "notes_on_the_results": {"notes": ["In μΩ cm, the resistivity is 1207 times the transport coupling, λ_tr, over the square of the plasma energy in eV, times 0.97 for how fully 300 K excites the phonons, and times 0.96 for the rest: the current favours the states that scatter least, and the bands change within kT of the Fermi level. The rise with temperature and the value at 77 K are by Ziman's formula, which at 77 K lay 10 to 80% above the full Boltzmann equation in our tests.", "The mean free path isn't scaled to the converged plasma energy, and its convergence with the mesh for the Fermi surface wasn't checked. With an eighth of the points on the mesh for the Fermi surface, the resistivity comes out 1% higher, and the wire's differs by 1%. The full mesh's density of states is within 3% of the converged one. The phonons' own mesh wasn't refined. The phonons were calculated directly at none of the wavevectors that would double the primitive cell, so an instability there could be missed."]}, "run_times": {"this_property": ["r²SCAN single point (4 atoms, 128 k-points): 2 s on 4 vCPUs (AMD EPYC 9R45).", "r²SCAN relaxation, 2 runs (4 atoms, 2 steps): 5 s (500 k-points) and 6 s (2,916 k-points) on 4 vCPUs (Intel Xeon).", "r²SCAN DFPT electron–phonon coupling with its ground state, Boltzmann resistivity and Eliashberg equations (4 atoms, 9×9×9 k-mesh, 3×3×3 q-mesh, 24×24×24 fine k- and q-mesh): 1.9 min on 16 vCPUs (AMD EPYC).", "Together these used 32 vCPU-minutes."]}}